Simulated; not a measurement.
{"formula": "Y5Rh4Zn", "space_group": "P4/mmm", "property": "relaxed structure and formation energy", "method": {"name": "r²SCAN", "program": "dft", "known_error": "On alloys and other crystals with few anions or none in our tests, it missed measured formation enthalpies by 0.05 eV per atom and volumes by 1.5% on average. Its competing phases and elements may have used any of our builds. Put on one zero, their energies agreed within 0.13 meV per atom in nine of ten, but about one magnetic run in fifty ended in another state."}, "notes": ["A learned potential took the relaxation's first steps, and DFT finished it. No distortion of lower symmetry was looked for, except any that an order of spins or orbitals brings, so the crystal may be unstable against one.", "The hull is built from a list of measured and predicted phases of these elements, in the same method. Most of those were relaxed by a learned potential and then loosely by DFT, which in a few left the potential's cell as it was.", "In our tests the cohesive energies of 22 transition metals missed by 0.4 eV per atom on average, and a compound carries its elements' errors in proportion.", "The states at the Fermi level are averaged over about 0.1 eV.", "A label such as Y1 counts that element's sites, in the structure's order.", "The formation energy is relative to hcp Y (ferromagnetic in r²SCAN, unlike the real metal; the moments lower that metal by about 40 meV per Y atom), fcc Rh and hcp Zn.", "Our list of phases has no other structure of this formula, so none was compared."], "structure": {"cell": {"a": 3.439, "c": 17.289}, "sites": [["Y", "1a", 0, 0, 0], ["Y", "2g", 0, 0, 0.1968], ["Y", "2g", 0, 0, 0.3924], ["Rh", "2h", 0.5, 0.5, 0.0986], ["Rh", "2h", 0.5, 0.5, 0.2961], ["Zn", "1d", 0.5, 0.5, 0.5]], "relaxed_in": "r²SCAN", "before_relaxation": {"source": "a calculated one from the Alexandria database", "space_group": "P4/mmm", "cell": {"a": 3.471, "c": 17.3}, "sites": [["Y", "1a", 0, 0, 0], ["Y", "2g", 0, 0, 0.197], ["Y", "2g", 0, 0, 0.3918], ["Rh", "2h", 0.5, 0.5, 0.0987], ["Rh", "2h", 0.5, 0.5, 0.2971], ["Zn", "1d", 0.5, 0.5, 0.5]]}}, "values": {"formation_energy_eV_per_atom": -0.78, "energy_above_hull_meV_per_atom": 10, "cohesive_energy_eV_per_atom": 5.16, "band_gap_eV": 0.0, "states_at_fermi_level_per_eV_per_atom": 0.46, "unenhanced_sommerfeld_coefficient_mJ_per_K2_per_mol_of_atoms": 1.09, "density_g_per_cm3": 7.48, "volume_Å3_per_atom": 20.45, "magnetic_order": "none", "dimensions_of_bonding": 3, "is_polar": false, "nearest_neighbours_Å": {"Y–Rh": 2.95, "Y–Zn": 3.06}, "neighbours": {"Y1": "8 Rh at 2.97 Å and 6 Y (2 at 3.40 and 4 at 3.44 Å)", "Y2": "8 Rh (4 at 2.97 and 4 at 2.98 Å) and 6 Y (1 at 3.38, 1 at 3.40 and 4 at 3.44 Å)", "Y3": "4 Rh at 2.95 Å, 4 Zn at 3.06 Å and 5 Y (1 at 3.38 and 4 at 3.44 Å)", "Rh1": "8 Y at 2.97 Å and 6 Rh (2 at 3.41 and 4 at 3.44 Å)", "Rh2": "8 Y (4 at 2.95 and 4 at 2.98 Å), 5 Rh (1 at 3.41 and 4 at 3.44 Å) and 1 Zn at 3.53 Å", "Zn": "8 Y at 3.06 Å, 4 Zn at 3.44 Å and 2 Rh at 3.53 Å"}, "lowest_mixture_of_other_formulas": [{"formula": "Y2Rh2Zn", "space_group": "Immm", "share_of_atoms": 0.5, "formation_energy_eV_per_atom": -0.816, "structure_is_from": "OQMD"}, {"formula": "Y5Rh3", "space_group": "P4/ncc", "share_of_atoms": 0.4, "formation_energy_eV_per_atom": -0.737, "structure_is_by_analogy": true}, {"formula": "YRh", "space_group": "Pm-3m", "share_of_atoms": 0.1, "formation_energy_eV_per_atom": -0.874, "structure_is_from": "the Materials Project"}], "energy_above_that_mixture_meV_per_atom": 10}, "notes_on_the_results": {"notes": ["The relaxed crystal is itself among the listed phases, one from Alexandria.", "No lower state came from starting with parallel or opposed spins."]}, "run_times": {"relaxation_and_ground_state": ["The learned potential PET-MAD, first guess at the structure, which DFT may not use (10 atoms): 15 s on 4 vCPUs (AMD EPYC).", "r²SCAN single point, 10 runs (10 atoms): from 9 s (162 k-points, light settings) to 29 s (162 k-points, spin-polarised, light settings) on 4 vCPUs (AMD EPYC), summing to 2.9 min.", "r²SCAN single point, 2 runs (20 atoms, 100 k-points, spin-polarised, light settings): 12 to 17 s each on 16 vCPUs (AMD EPYC).", "r²SCAN relaxation, 2 runs (10 atoms): 8 s (256 k-points, 3 steps) and 14 s (392 k-points, 4 steps) on 16 vCPUs (AMD EPYC).", "r²SCAN single point with band energies (10 atoms, 256 k-points, bands at 126 k-points): 15 s on 16 vCPUs (AMD EPYC).", "Together these used 30 vCPU-minutes."]}}